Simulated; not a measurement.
{"formula": "SrGe2F11", "space_group": "Ima2", "property": "refractive index and optical absorption", "method": {"name": "r²SCAN by independent particles, moved to HSE06's gap, without excitons, local fields, phonons or spin–orbit coupling", "program": "dft", "known_error": "We have no test on magnets, and in our tests on 54 other crystals with direct gaps over 1.2 eV, it missed the refractive index measured below the gap by 3% on average."}, "notes": ["The onsets share the error of HSE06's gap. We have no test on such magnets, and in our tests on 44 magnetic insulators of 3d metals HSE06 missed the measured gap by 0.7 eV on average.", "Coordinates of k are in the reciprocal axes of the conventional cell.", "The remaining notes are on the crystal's structure and ground state.", "Where the moments lie on non-metals, the gap in r²SCAN can be far narrower than a hybrid functional's.", "r²SCAN can choose the wrong magnetic order, or give one to a crystal that really has none."], "caution": "Some of these results are doubtful; see the notes after them.", "structure": {"cell": {"a": 10.688, "b": 9.776, "c": 8.714}, "sites": [["Sr", "4a", 0, 0, 0], ["Ge", "4b", 0.25, 0.2533, 0.2462], ["Ge", "4b", 0.25, 0.7654, 0.2873], ["F", "4b", 0.25, 0.1078, 0.3843], ["F", "4b", 0.25, 0.1014, 0.6071], ["F", "4b", 0.25, 0.6617, 0.9667], ["F", "8c", 0.1325, 0.1561, 0.8459], ["F", "8c", 0.1328, 0.1617, 0.1462], ["F", "8c", 0.1355, 0.6372, 0.3165], ["F", "8c", 0.1362, 0.6408, 0.6836]], "relaxed_in": "r²SCAN", "starting_structure": "a calculated one from the Alexandria database"}, "values": {"refractive_index_at_long_wavelengths": 1.45, "electronic_permittivity": 2.11, "refractive_index_at_589_nm": 1.5, "refractive_index_at_589_nm_by_polarisation": {"along a": 1.4, "along b": 1.37, "along c": 1.71}, "birefringence_at_long_wavelengths": 0.242, "birefringence_at_589_nm": 0.346, "abbe_number": 8.5, "onset_of_direct_absorption_at_1_per_μm_eV": 3.22, "onset_above_band_gap_eV": 0.48, "onset_of_direct_absorption_at_10_per_μm_eV": 3.34, "direct_absorption_at_589_nm_per_μm": 0, "efficiency_of_an_ideal_solar_cell_0.5_μm_thick_by_direct_absorption_percent": 3.6}, "ground_state": {"method": "r²SCAN", "program": "dft", "energy_above_hull_meV_per_atom": 67, "magnetic_order": "antiferromagnetic"}, "notes_on_the_results": {"notes": ["Every transition is moved up by 1.71 eV, which makes the least direct gap 2.79 eV, as in HSE06. The band gap in HSE06 is 2.74 eV, and without phonons nothing is absorbed between the two.", "The transition across r²SCAN's least direct gap, at a point near k = (0, 0.01, 0.61), is forbidden or nearly so: its Kane energy 2|p|²/m is under 0.01 eV. No transition at that point up to 3.0 eV higher has a mean Kane energy of 1 eV.", "Direct absorption that is under 1 per μm, but can still matter in a thick piece, begins at the least direct gap of 2.79 eV.", "Some polarisation reaches 1 per μm at 3.05 eV, and at 3.41 eV all of them do, a spread of 0.36 eV. By axis, it is first reached at 3.05 eV along a, 3.41 eV along b and 3.30 eV along c. In between, the strongest absorption falls back to 0.92 per μm, at 3.18 eV.", "Up to 10 eV, the mean ε₂, smoothed by 0.1 eV, has peaks of 2.4 at 3.4 eV, 1.2 at 4.0 eV and 0.58 at 5.3 eV.", "Sunlight (AM1.5G) offers 3.6 mA/cm² above the band gap of 2.74 eV, of which a film 500 nm thick on a mirror, with no reflection at its front, absorbs 1.6 by direct transitions. With only the radiative loss of a perfect absorber with that gap, a film's efficiency would be 3.6%. That is as uncertain as the absorption near the edge.", "The shift exceeds the gap that it corrects, so the strength of the absorption near the edge is uncertain. Where that absorption is strong, the index is uncertain too, even at long wavelengths. In a magnet one shift for all transitions is crude, and those within an ion's own shell, which colour many such crystals, are missing.", "The remaining notes are on the crystal's structure and ground state.", "The crystal's relaxation moved far from the starting structure."]}, "run_times": {"this_property": ["HSE06 single point with band energies (28 atoms, 16 k-points, bands at 4 k-points, spin-polarised): 85 s on 16 vCPUs (AMD EPYC).", "r²SCAN single point with independent-particle optics (28 atoms, 96 k-points, 48-point k-mesh for the optics, 218 bands, k·p interpolation between the k-points, spin-polarised): 2.9 min on 16 vCPUs (AMD EPYC).", "r²SCAN single point with independent-particle optics (28 atoms, 96 k-points, 1 k-point for the optics, 48 empty bands, spin-polarised): 1.8 min on 16 vCPUs (AMD EPYC).", "Together these used 98 vCPU-minutes."]}}